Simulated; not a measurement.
{"formula": "TaCuSi2", "space_group": "P4/nmm", "property": "Bader charges", "method": {"name": "r²SCAN, with Bader's analysis of the density", "program": "our DFT code", "known_error": "In our tests on over 100 crystals, our DFT code's and VASP's mean charges of an element differed by 0.01 e in the median, and by about 0.3 e at most, in perchlorates, where our DFT code's match a calculation with all the electrons."}, "notes": ["Sites are numbered by element in the order of the structure's list, and are given only where an element's atoms differ by 0.05 e or more.", "A Bader charge is not an oxidation state: in a salt it's usually smaller, and in an alloy it also counts how the atoms share the space.", "Our own script averages the atoms' charges, and gives any maximum of the density on a bond between two like atoms of a non-metal or metalloid to those atoms.", "Electrons between the atoms, as in an electride, count as an atom's unless the density has a maximum there.", "The values leave out spin–orbit coupling."], "structure": {"origin_choice": 2, "cell": {"a": 3.57, "c": 8.708}, "sites": [["Ta", "2c", 0.25, 0.25, 0.274], ["Cu", "2a", 0.75, 0.25, 0], ["Si", "2b", 0.75, 0.25, 0.5], ["Si", "2c", 0.25, 0.25, 0.8162]], "relaxed_in": "r²SCAN", "starting_structure": "a calculated one from the Alexandria database"}, "values": {"mean_charges_e": {"Ta": 1.03, "Cu": -0.2, "Si": -0.41}, "charges_of_unlike_sites_e": {"Si1": -0.36, "Si2": -0.47}, "mean_basin_volumes_Å3": {"Ta": 14.1, "Cu": 11.6, "Si": 14.9}}, "ground_state": {"method": "r²SCAN", "program": "our DFT code", "energy_above_hull_meV_per_atom": 0, "magnetic_order": "none"}, "run_times": {"this_property": ["Our DFT code, r²SCAN single point with Bader charges (8 atoms, 768 k-points): 32 s on 4 vCPUs (AMD EPYC)."]}}